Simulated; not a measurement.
{"material": "C2/m NbSb₂(20-1) on R-3m Y₂C(0001)", "family": "joints between two conductors", "design": {"substrate": "Y2C", "film": "NbSb2", "fit": 1}, "method": "One abrupt interface between two stoichiometric slabs in vacuum, at 0 K, with the film strained to the substrate. Indices are on the axes of each space group's standard setting. Each crystal was relaxed beforehand in r²SCAN+rVV10 in VASP. The learned potential PET-MAD ranked its faces and endings, and with D3 chose the arrangement, and but for magnetic metals and some other magnets set the film's thinning and inner displacements and each slab's far face, which DFT holds as they are. r²SCAN+rVV10 in our DFT code (PAW, 480 eV, dipole correction) relaxed up to 6 Å on each side of the interface, and the same atoms of each slab alone, for up to three pairs of endings. The values are those of the pair with the highest work of separation less the cost of its two cuts, which is the potential's less what the bare slabs gain in DFT.", "check_against_measurements": {"summary": "The works were compared with published values for 30 pairs. The 6 pairs of solid elements, whose values rest on estimated surface energies, were 0.27 J/m² off (root mean square), but the 24 of a metal on a carbide, nitride or boride, mostly measured as liquid drops and then raised by 28% (the median by which the solid metals' calculated surface energies exceed their liquids' measured surface tensions), were 1.3 J/m² too high on average, and their differences hardly beat predicting none (1.15 against 1.26 J/m²). The work functions of 41 faces, nearly all of elements, were 0.31 eV off, and 0.11 eV too low on average. Works between other compounds, and the distance, are unchecked. About a fifth of the library was added after this comparison: most of its magnets, ordered alloys and semimetals, every crystal of over 24 atoms, and those with Pr, Nd or a noble gas.", "properties": {"work of separation": {"bar": "missed, with an error in a change of 1.18 J/m², against a bar of 0.45 and 1.44 for predicting no change", "least_change_taken_as_resolved": "1.45 J/m²"}, "contact potential": {"bar": "missed, with an error in a change of 0.41 eV, against a bar of 0.30 and 0.82 for predicting no change", "least_change_taken_as_resolved": "0.45 eV"}}}, "warnings": ["Nothing tests how far the two crystals would react in time, or whether this interface could be grown. Other faces, endings or oxygen contents can give very different values."], "caution": "Some of these results are doubtful; see the notes after them.", "substrate": {"formula": "Y2C", "space_group": "R-3m", "lattice_lengths_A": [3.61, 3.61, 18.305], "face": "(0001)", "cells_in_the_ending": 1, "outer_planes_before_relaxing": "Y, C at 1.3 Å, Y at 2.7 Å", "on_the_relaxed_bare_face": "each element's outermost atom lies at a depth of 0.0 Å for Y and 1.2 Å for C", "bare_work_function_eV": 4.02}, "film": {"formula": "NbSb2", "space_group": "C2/m", "lattice_lengths_A": [10.262, 3.658, 8.371], "face": "(20-1)", "cells_in_the_ending": 1, "outer_planes_before_relaxing": "Sb, Sb at 0.3 Å, Nb at 1.0 Å, Nb at 2.1 Å", "on_the_relaxed_bare_face": "each element's outermost atom lies at a depth of 0.0 Å for Sb and 1.0 Å for Nb", "note": "The lattice lengths are the unstrained crystal's, and the bare levels the strained film's.", "bare_work_function_eV": 4.87}, "fit": "3 cells of NbSb₂(20-1) on 7 of Y₂C(0001), with [010] along [1-210], in 79.0 Å² and 96 atoms; the film is strained by −0.1% and −1.3% in the plane and +0.7% along its normal", "values": {"work_of_separation_J_per_m2": 2.59, "shortest_distance_across_A": 2.96, "contact_potential_eV": 0.85}, "standard_errors": {}, "definitions": {"work_of_separation_J_per_m2": "The energy to part the interface into two relaxed slabs, with the film still strained.", "shortest_distance_across_A": "The shortest distance between an atom of the substrate and one of the film.", "contact_potential_eV": "The film's work function less the substrate's, on the bare faces that join."}, "search": ["the learned potential PET-MAD, with D3's dispersion, relaxed 32 placings, and has a work of separation of 2.65 J/m² for this one", "Y₂C ends, before relaxing and in one cell of its face, in Y, C at 1.3 Å, Y at 2.7 Å", "NbSb₂ ends, before relaxing and in one cell of its face, in Sb, Sb at 0.3 Å, Nb at 1.0 Å, Nb at 2.1 Å"], "other_endings": [], "bonding": "shortest distance across 2.96 Å (Sb–Y, the film's atom first); contacts within 1.17 times their covalent radii and 0.7 Å of both atoms' shortest: Sb–Y 21.5 per nm² at 2.96–3.61 Å, Nb–Y 1.3 per nm² at 3.48 Å", "structure": {"cell_A": [[3.61, 0.0, 0.0], [-1.805, 21.886, 0.0], [0.0, 0.0, 38.4]], "symbols": "Y C Y Y C Y Y C Y Y C Y Y C Y Y C Y Y C Y Y C Y Y C Y Y C Y Y C Y Y C Y Y C Y Y C Y Sb Sb Nb Nb Sb Sb Sb Sb Nb Nb Sb Sb Sb Sb Nb Nb Sb Sb Sb Sb Nb Nb Sb Sb Sb Sb Nb Nb Sb Sb Sb Sb Nb Nb Sb Sb Sb Sb Nb Nb Sb Sb Sb Sb Nb Nb Sb Sb Sb Sb Nb Nb Sb Sb", "substrate_atoms": 42, "positions_from_the_learned_potential_A": [[0.02, 2.1, 6.94], [1.82, 1.06, 8.23], [0.02, 0.01, 9.62], [1.8, 1.06, 13.29], [3.6, 0.04, 14.64], [-0.01, 2.36, 15.85], [1.82, 5.22, 6.94], [0.01, 4.18, 8.23], [1.82, 3.14, 9.62], [-0.0, 4.23, 13.07], [1.8, 3.26, 14.42], [1.8, 5.46, 15.72], [0.02, 8.35, 6.94], [1.82, 7.31, 8.23], [0.02, 6.27, 9.62], [1.8, 7.33, 12.96], [-0.01, 6.35, 14.33], [-0.01, 8.42, 15.63], [1.82, 11.48, 6.94], [0.01, 10.44, 8.23], [1.82, 9.39, 9.62], [-0.01, 10.41, 12.92], [1.8, 9.39, 14.25], [1.8, 11.39, 15.62], [0.02, 14.6, 6.94], [1.82, 13.56, 8.23], [0.02, 12.52, 9.62], [1.8, 13.5, 12.98], [-0.01, 12.44, 14.26], [-0.0, 14.36, 15.73], [1.82, 17.73, 6.94], [0.01, 16.69, 8.23], [1.82, 15.65, 9.62], [-0.0, 16.61, 13.11], [1.8, 15.48, 14.38], [1.8, 17.47, 15.8], [0.02, 20.86, 6.94], [1.82, 19.82, 8.23], [0.02, 18.77, 9.62], [1.8, 19.8, 13.32], [-0.0, 18.66, 14.53], [-0.01, 20.87, 16.04], [1.79, 3.98, 31.46], [-0.01, 21.75, 31.21], [-0.01, 1.98, 30.37], [-0.01, 19.47, 29.27], [1.79, 21.56, 28.72], [1.79, 2.81, 28.33], [-0.01, 4.72, 26.35], [-0.01, 0.54, 26.03], [1.8, 2.64, 25.39], [1.79, 20.16, 24.22], [1.8, 0.38, 23.59], [-0.01, 3.49, 23.27], [1.79, 19.97, 21.44], [1.8, 1.26, 20.98], [-0.01, 3.28, 20.36], [-0.01, 20.82, 19.48], [-0.01, 0.81, 18.42], [1.79, 3.98, 18.28], [-0.02, 11.27, 31.46], [-0.01, 7.16, 31.21], [1.79, 9.27, 30.37], [-0.01, 4.88, 29.27], [1.79, 6.97, 28.72], [-0.01, 10.1, 28.33], [1.8, 12.01, 26.35], [1.8, 7.83, 26.03], [-0.01, 9.93, 25.39], [1.79, 5.57, 24.22], [-0.01, 7.67, 23.59], [1.8, 10.79, 23.27], [1.8, 5.39, 21.27], [-0.01, 8.5, 20.84], [1.79, 10.62, 20.22], [-0.01, 6.14, 19.14], [1.8, 8.15, 18.19], [-0.01, 11.59, 18.15], [1.79, 18.57, 31.46], [1.8, 14.46, 31.21], [-0.01, 16.57, 30.37], [1.79, 12.18, 29.27], [-0.01, 14.27, 28.72], [1.79, 17.4, 28.33], [-0.01, 19.31, 26.35], [-0.01, 15.13, 26.03], [1.8, 17.23, 25.39], [-0.01, 12.87, 24.22], [1.8, 14.97, 23.59], [-0.01, 18.08, 23.27], [-0.01, 12.7, 21.22], [1.79, 15.82, 20.91], [-0.01, 17.94, 20.36], [1.8, 13.63, 19.1], [-0.01, 15.86, 18.31], [1.79, 19.06, 18.29]], "relaxed_positions_A": [[0.02, 2.1, 6.94], [1.82, 1.06, 8.23], [0.02, 0.01, 9.62], [1.8, 1.03, 13.21], [3.61, -0.0, 14.56], [-0.0, 2.34, 15.8], [1.82, 5.22, 6.94], [0.01, 4.18, 8.23], [1.82, 3.14, 9.62], [-0.0, 4.19, 13.0], [1.8, 3.19, 14.36], [1.8, 5.42, 15.64], [0.02, 8.35, 6.94], [1.82, 7.31, 8.23], [0.02, 6.27, 9.62], [1.8, 7.31, 12.89], [-0.0, 6.32, 14.26], [-0.0, 8.36, 15.58], [1.82, 11.48, 6.94], [0.01, 10.44, 8.23], [1.82, 9.39, 9.62], [-0.0, 10.38, 12.88], [1.8, 9.37, 14.22], [1.8, 11.36, 15.57], [0.02, 14.6, 6.94], [1.82, 13.56, 8.23], [0.02, 12.52, 9.62], [1.8, 13.49, 12.94], [-0.0, 12.42, 14.21], [-0.0, 14.32, 15.7], [1.82, 17.73, 6.94], [0.01, 16.69, 8.23], [1.82, 15.65, 9.62], [0.0, 16.6, 13.08], [1.8, 15.49, 14.33], [1.81, 17.44, 15.78], [0.02, 20.86, 6.94], [1.82, 19.82, 8.23], [0.02, 18.77, 9.62], [1.8, 19.77, 13.25], [-0.0, 18.66, 14.5], [-0.0, 20.84, 15.96], [1.79, 4.02, 31.47], [-0.01, 21.8, 31.22], [-0.01, 2.02, 30.39], [-0.01, 19.52, 29.28], [1.8, 21.61, 28.73], [1.79, 2.85, 28.34], [-0.01, 4.76, 26.37], [-0.01, 0.58, 26.04], [1.8, 2.68, 25.4], [1.8, 20.21, 24.24], [1.8, 0.42, 23.6], [-0.01, 3.54, 23.28], [1.8, 20.0, 21.42], [1.8, 1.3, 20.98], [-0.01, 3.32, 20.32], [-0.01, 20.86, 19.44], [-0.01, 0.82, 18.37], [1.8, 4.02, 18.25], [-0.02, 11.32, 31.47], [-0.01, 7.21, 31.22], [1.79, 9.32, 30.39], [-0.01, 4.93, 29.28], [1.8, 7.02, 28.73], [-0.01, 10.15, 28.34], [1.8, 12.06, 26.37], [1.8, 7.88, 26.04], [-0.01, 9.98, 25.4], [1.8, 5.62, 24.24], [-0.01, 7.72, 23.6], [1.8, 10.83, 23.28], [1.8, 5.41, 21.27], [-0.01, 8.53, 20.82], [1.8, 10.64, 20.17], [-0.01, 6.16, 19.13], [1.8, 8.13, 18.15], [-0.01, 11.65, 18.11], [1.79, 18.61, 31.47], [1.8, 14.5, 31.22], [-0.01, 16.61, 30.39], [1.79, 12.22, 29.28], [-0.01, 14.31, 28.73], [1.79, 17.44, 28.34], [-0.01, 19.35, 26.37], [-0.01, 15.17, 26.04], [1.8, 17.27, 25.4], [-0.01, 12.91, 24.24], [1.8, 15.01, 23.6], [-0.01, 18.13, 23.28], [-0.01, 12.71, 21.22], [1.8, 15.86, 20.89], [-0.01, 17.98, 20.32], [1.8, 13.65, 19.12], [-0.01, 15.85, 18.28], [1.79, 19.08, 18.27]], "largest_force_eV_per_A": 0.033}, "notes_on_the_results": {"warnings": ["NbSb₂ has few states at its Fermi level, which its faces, strain or doping can therefore move, and it's calculated without spin–orbit coupling."]}, "run_times": ["structure search with the learned potential PET-MAD and D3 (96 atoms): 67 s on 16 vCPUs (AMD EPYC).", "r²SCAN+rVV10 relaxation of a slab in our DFT code, 2 runs (54 to 96 atoms): 352 to 504 s each on 16 vCPUs (Intel Xeon).", "r²SCAN+rVV10 single point of a slab in our DFT code (96 atoms): 312 s on 60 vCPUs (AMD EPYC).", "r²SCAN+rVV10 relaxation of a slab in our DFT code (42 atoms): 281 s on 16 vCPUs (Intel Xeon).", "r²SCAN+rVV10 single point of a slab in our DFT code (42 atoms): 644 s on 16 vCPUs (Intel Xeon).", "r²SCAN+rVV10 single point of a slab in our DFT code (54 atoms): 358 s on 16 vCPUs (Intel Xeon)."]}